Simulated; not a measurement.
{"material": "amorphous SiO₂/largely crystalline HfO₂ with an oxide layer of 75% Sc and 25% Mo", "family": "dipole layers between amorphous silica and largely crystalline hafnia", "design": {"dopant": "Sc", "codopant": "Mo", "share": 25}, "added_cations_1e14_per_cm2": {"Mo": 1.81, "Sc": 5.44}, "method": "Learned potentials made this structure. NEP89 quenched the two films, and PET-MAD relaxed them, and then, with every mass set to 25 u, melted the middle of the stack at 5000 K, held it at 3200 K for 4.5 ps, cooled it to 1400 K in 9 ps and then to 100 K, and relaxed it. r²SCAN at 500 eV (PAW, Γ point, dipole correction) then relaxed it for up to 12 steps, towards 0.12 eV/Å. Atoms tagged 0 stayed where the potentials put them, and those tagged 2 moved as one body. The undoped stacks' and crystalline oxides' values were calculated beforehand in the DFT code, with the same PAW files. A threshold shift is the vacuum step of a blank, which is the same stack with a layer of HfO₂, less this stack's.", "check_against_measurements": "This method missed its check: for six elements, differences between mean shifts were 0.32 V off, where 0.25 was allowed and predicting no change gives 0.44. That supports a large change's direction, and not its size. The other quantities are unchecked. No measured shift was compared for Mo. Measured with Sc alone, in other stacks: −0.05 V for a whole film of its oxide, with fixed charge taken out (Adachi et al., ECS Transactions 11(4), 157, 2007).", "limits": "There is no silicon channel, gate metal or fixed charge, and the layer was put at the interface by hand. The potentials have no explicit long-range electrostatics. PET-MAD's energies favour large dipoles more than r²SCAN's do, so it probably exaggerates differences between layers. The slab's free faces can set its gap. The melt's height is fixed by an assumed volume for each oxide, which the added thickness mostly repeats.", "note": "This is one small glass. Its step scatters from glass to glass by 0.6 to 1.2 V, depending on the layer, so only the mean of many is a prediction. A state's shares are as the DFT code divides it among the atoms, and another division would give other shares.", "zero_of_the_shifts": "The blank only adds HfO₂ to HfO₂, which should shift nothing, yet its vacuum step lies 0.26 ± 0.05 V from that of the stack with no layer, for an unknown cause. So the zero of these shifts is unsure by about that much, and those from the blank were mostly more negative than the measured ones. This layer's mean shift is negative from the blank and positive from the stack with no layer, so the calculation doesn't show which way it moves a threshold.", "threshold_shift_of_all_cells_V": {"mean": -0.052, "standard_error": 0.078, "cells": 125, "mean_from_the_stack_with_no_layer": 0.204}, "r2SCAN": {"vacuum_step_hafnia_less_silica_eV": -0.86, "slab_gap_eV": 2.188, "highest_filled_state_shares": {"O": 0.94, "Si": 0.0, "Hf": 0.06, "Sc": 0.0, "Mo": 0.0}, "lowest_empty_state_shares": {"O": 0.35, "Si": 0.0, "Hf": 0.02, "Sc": 0.03, "Mo": 0.6}, "threshold_shift_V": -0.138, "largest_force_left_eV_per_angstrom": 0.101, "dopants": {"Mo": {"effective_coordination_number": 4.3, "oxygen_bond_angstrom": 1.824, "share_of_its_oxygens_on_Si": 0.1, "share_of_its_oxygens_on_Hf": 0.4}, "Sc": {"effective_coordination_number": 4.46, "oxygen_bond_angstrom": 2.059, "share_of_its_oxygens_on_Si": 0.52, "share_of_its_oxygens_on_Hf": 0.44}}, "Si_O_Si_bridges": 41, "oxygens_on_one_Si": 14, "O_O_bonds": 0}, "structure_from_the_learned_potentials": {"cell_angstrom": [10.5, 10.5, 29.0], "elements": "O O Si Si Si Si O Si O O O Si O O O O O O O O Si Si Si Si O O O O O O O Si O O O O O O Si O Si O O O Si Si Si Si O O Si Si Si O O O Si O O O O O O Si Si Si O O O O O O Hf O O O Hf O Hf O O Hf Hf O Hf O O O O Hf O Hf Hf O O O O O O O O O O O O O O O O Hf O O Hf Hf O Hf O O O O Hf Hf Hf O Hf Hf Hf Hf O O O O O O Hf O O O O Hf Hf O O Hf O O O Sc O O O O Sc O O O Sc O O Mo Sc Sc O Sc Mo O O", "tags": "01000011111001110101001001000010001001101101101111101111101100010011000011211122222122212221112211222121211111121222211212121221121122211211212111111111111111111111111", "positions_angstrom": [[1.488, 1.186, 6.83], [3.696, 1.016, 10.251], [5.208, 3.607, 6.174], [2.001, 6.512, 8.395], [0.108, 1.765, 7.525], [2.524, 10.424, 6.604], [0.446, 3.514, 11.086], [1.33, 8.487, 14.861], [6.446, 2.279, 11.758], [4.441, 7.615, 12.023], [0.224, 9.178, 13.876], [10.142, 4.735, 7.824], [2.964, 9.984, 8.123], [0.068, 8.713, 10.967], [2.804, 9.589, 11.767], [1.616, 9.373, 16.194], [0.076, 7.246, 5.031], [1.834, 7.159, 12.282], [6.92, 10.474, 6.043], [5.036, 0.109, 12.546], [5.449, 0.636, 6.377], [6.545, 5.991, 6.316], [5.437, 6.356, 11.41], [3.738, 6.014, 6.039], [5.057, 3.62, 7.791], [6.731, 3.765, 9.629], [7.717, 6.801, 5.56], [5.443, 2.107, 5.697], [2.614, 6.814, 5.206], [1.752, 9.341, 5.672], [2.092, 7.238, 9.801], [5.653, 4.68, 8.854], [9.348, 0.839, 7.015], [1.266, 7.563, 7.399], [5.465, 9.64, 9.814], [9.539, 5.99, 7.004], [3.376, 6.123, 7.624], [7.669, 10.205, 13.315], [9.778, 4.705, 10.737], [9.103, 8.836, 6.145], [3.013, 8.207, 12.597], [0.308, 1.63, 9.132], [10.342, 3.314, 7.044], [7.149, 1.181, 9.356], [7.2, 2.429, 10.371], [9.23, 7.217, 5.96], [3.582, 0.522, 11.855], [8.749, 4.515, 13.438], [2.754, 1.646, 12.602], [9.294, 4.49, 9.193], [10.319, 2.04, 10.609], [4.172, 0.146, 9.002], [6.469, 6.315, 14.098], [6.675, 7.301, 11.064], [10.449, 6.127, 10.858], [5.739, 5.563, 12.81], [0.928, 7.384, 10.959], [7.96, 9.428, 8.24], [0.141, 1.094, 11.868], [7.839, 9.688, 10.869], [6.523, 4.466, 5.748], [3.907, 4.44, 5.611], [3.986, 0.092, 5.857], [7.087, 10.073, 9.48], [1.427, 7.761, 5.782], [8.323, 10.082, 6.813], [4.897, 5.464, 10.128], [2.886, 1.619, 16.055], [5.176, 6.732, 5.849], [1.083, 5.178, 8.435], [6.45, 5.825, 7.966], [5.37, 0.556, 7.996], [7.631, 1.397, 19.832], [6.251, 7.713, 18.676], [7.51, 4.189, 22.147], [9.612, 4.149, 16.27], [6.365, 9.035, 12.107], [9.3, 5.472, 20.234], [7.511, 7.97, 23.526], [0.515, 6.723, 21.945], [4.01, 4.195, 22.157], [5.761, 5.305, 22.43], [4.008, 7.973, 23.532], [8.693, 2.306, 17.55], [5.761, 0.061, 22.439], [0.51, 4.194, 22.156], [9.26, 1.424, 23.919], [2.395, 4.398, 16.556], [2.259, 1.429, 23.926], [4.01, 2.725, 23.55], [5.76, 1.426, 23.916], [9.463, 4.175, 18.428], [7.459, 6.544, 19.784], [4.074, 0.526, 18.206], [2.26, 9.121, 23.963], [2.26, 3.873, 23.97], [2.348, 3.786, 14.255], [9.356, 0.208, 20.294], [9.257, 3.869, 23.968], [0.513, 9.448, 22.146], [4.003, 1.476, 21.963], [5.893, 5.358, 20.325], [2.259, 6.678, 23.91], [5.743, 0.189, 20.297], [7.509, 1.471, 21.961], [0.877, 3.254, 18.841], [0.988, 6.952, 15.233], [6.054, 2.548, 19.404], [4.152, 5.719, 18.101], [5.54, 4.32, 18.575], [0.974, 8.578, 18.915], [3.998, 6.724, 21.946], [9.471, 9.497, 18.332], [0.512, 7.971, 23.531], [5.762, 9.117, 23.958], [2.26, 0.067, 22.444], [7.51, 9.444, 22.14], [0.421, 5.698, 18.152], [6.702, 7.934, 13.835], [4.008, 9.448, 22.147], [0.39, 6.877, 19.818], [0.51, 2.724, 23.551], [4.16, 1.582, 19.879], [9.261, 6.674, 23.898], [0.416, 1.592, 19.844], [9.26, 5.305, 22.43], [2.26, 5.311, 22.435], [5.634, 9.63, 18.321], [9.119, 2.769, 19.949], [5.763, 3.871, 23.969], [0.42, 0.482, 18.172], [2.279, 0.655, 20.177], [5.758, 6.677, 23.897], [0.512, 1.476, 21.964], [7.51, 2.722, 23.547], [2.027, 5.721, 20.265], [9.022, 7.903, 19.496], [9.259, 9.114, 23.956], [3.665, 3.419, 19.336], [2.26, 9.852, 17.932], [9.262, 0.061, 22.439], [5.643, 6.176, 15.456], [7.508, 6.718, 21.943], [2.348, 4.726, 18.538], [4.895, 2.53, 14.358], [2.884, 8.472, 14.179], [7.518, 5.043, 18.309], [9.721, 9.816, 12.318], [7.566, 10.428, 18.428], [7.996, 5.723, 14.189], [5.936, 9.148, 16.418], [10.34, 4.338, 13.693], [0.889, 5.054, 15.363], [8.78, 2.392, 10.676], [3.799, 8.55, 17.976], [8.575, 4.665, 11.829], [7.56, 9.401, 15.297], [10.405, 1.759, 15.075], [8.993, 8.994, 16.534], [8.93, 2.377, 15.732], [6.483, 1.583, 13.523], [4.928, 7.184, 16.994], [7.636, 1.108, 15.461], [1.182, 2.651, 13.134], [3.639, 3.047, 15.536], [4.9, 3.468, 16.811], [8.059, 3.136, 14.08]]}, "structure_after_r2SCAN": {"cell_angstrom": [10.5, 10.5, 29.0], "elements": "O O Si Si Si Si O Si O O O Si O O O O O O O O Si Si Si Si O O O O O O O Si O O O O O O Si O Si O O O Si Si Si Si O O Si Si Si O O O Si O O O O O O Si Si Si O O O O O O Hf O O O Hf O Hf O O Hf Hf O Hf O O O O Hf O Hf Hf O O O O O O O O O O O O O O O O Hf O O Hf Hf O Hf O O O O Hf Hf Hf O Hf Hf Hf Hf O O O O O O Hf O O O O Hf Hf O O Hf O O O Sc O O O O Sc O O O Sc O O Mo Sc Sc O Sc Mo O O", "tags": "01000011111001110101001001000010001001101101101111101111101100010011000011211122222122212221112211222121211111121222211212121221121122211211212111111111111111111111111", "positions_angstrom": [[1.488, 1.186, 6.83], [3.684, 1.007, 10.251], [5.208, 3.607, 6.174], [2.001, 6.512, 8.395], [0.108, 1.765, 7.525], [2.524, 10.424, 6.604], [0.409, 3.47, 11.083], [1.288, 8.426, 14.816], [6.406, 2.198, 11.711], [4.386, 7.586, 11.975], [0.18, 9.101, 13.83], [10.142, 4.735, 7.824], [2.964, 9.984, 8.123], [0.006, 8.653, 10.957], [2.756, 9.548, 11.713], [1.53, 9.306, 16.154], [0.076, 7.246, 5.031], [1.793, 7.116, 12.27], [6.92, 10.474, 6.043], [4.966, 0.064, 12.536], [5.449, 0.636, 6.377], [6.545, 5.991, 6.316], [5.389, 6.332, 11.383], [3.738, 6.014, 6.039], [5.057, 3.62, 7.791], [6.721, 3.762, 9.632], [7.717, 6.801, 5.56], [5.443, 2.107, 5.697], [2.614, 6.814, 5.206], [1.752, 9.341, 5.672], [2.068, 7.226, 9.805], [5.653, 4.68, 8.854], [9.348, 0.839, 7.015], [1.266, 7.563, 7.399], [5.445, 9.634, 9.798], [9.539, 5.99, 7.004], [3.376, 6.123, 7.624], [7.601, 10.143, 13.293], [9.739, 4.657, 10.729], [9.103, 8.836, 6.145], [2.962, 8.178, 12.559], [0.296, 1.608, 9.128], [10.342, 3.314, 7.044], [7.159, 1.165, 9.325], [7.175, 2.408, 10.348], [9.23, 7.217, 5.96], [3.519, 0.486, 11.838], [8.666, 4.461, 13.408], [2.659, 1.577, 12.591], [9.278, 4.482, 9.175], [10.283, 2.004, 10.599], [4.172, 0.146, 9.002], [6.388, 6.258, 14.072], [6.633, 7.272, 11.05], [10.428, 6.069, 10.865], [5.664, 5.524, 12.775], [0.885, 7.338, 10.95], [7.96, 9.428, 8.24], [0.055, 1.04, 11.852], [7.799, 9.664, 10.859], [6.523, 4.466, 5.748], [3.907, 4.44, 5.611], [3.986, 0.092, 5.857], [7.072, 10.06, 9.468], [1.427, 7.761, 5.782], [8.323, 10.082, 6.813], [4.858, 5.451, 10.096], [2.788, 1.514, 15.911], [5.176, 6.732, 5.849], [1.083, 5.178, 8.435], [6.45, 5.825, 7.966], [5.37, 0.556, 7.996], [7.513, 1.281, 19.756], [6.122, 7.603, 18.629], [7.39, 4.06, 22.066], [9.499, 4.053, 16.206], [6.305, 9.002, 12.086], [9.186, 5.343, 20.151], [7.39, 7.841, 23.445], [0.395, 6.594, 21.863], [3.89, 4.066, 22.075], [5.64, 5.177, 22.349], [3.888, 7.844, 23.45], [8.614, 2.172, 17.495], [5.64, -0.067, 22.357], [0.39, 4.065, 22.075], [9.14, 1.295, 23.837], [2.272, 4.257, 16.509], [2.139, 1.3, 23.845], [3.89, 2.596, 23.469], [5.64, 1.297, 23.835], [9.361, 4.064, 18.368], [7.343, 6.415, 19.702], [3.96, 0.422, 18.127], [2.14, 8.992, 23.882], [2.14, 3.745, 23.888], [2.259, 3.748, 14.193], [9.233, 0.087, 20.215], [9.136, 3.74, 23.887], [0.393, 9.319, 22.065], [3.882, 1.347, 21.882], [5.779, 5.229, 20.246], [2.138, 6.55, 23.828], [5.624, 0.062, 20.218], [7.388, 1.342, 21.88], [0.761, 3.138, 18.783], [0.976, 6.886, 15.189], [5.936, 2.42, 19.323], [4.044, 5.598, 18.029], [5.435, 4.199, 18.504], [0.852, 8.458, 18.852], [3.878, 6.595, 21.864], [9.357, 9.374, 18.266], [0.392, 7.842, 23.45], [5.642, 8.988, 23.877], [2.14, -0.062, 22.362], [7.39, 9.315, 22.058], [0.314, 5.583, 18.073], [6.596, 7.877, 13.814], [3.888, 9.32, 22.065], [0.274, 6.757, 19.741], [0.39, 2.595, 23.469], [4.049, 1.466, 19.804], [9.141, 6.545, 23.817], [0.295, 1.471, 19.767], [9.14, 5.176, 22.349], [2.14, 5.182, 22.354], [5.515, 9.523, 18.26], [9.0, 2.65, 19.877], [5.643, 3.742, 23.888], [0.299, 0.364, 18.103], [2.162, 0.52, 20.086], [5.638, 6.548, 23.815], [0.392, 1.347, 21.882], [7.39, 2.593, 23.465], [1.91, 5.605, 20.193], [8.902, 7.772, 19.414], [9.139, 8.986, 23.875], [3.553, 3.3, 19.276], [2.16, 9.749, 17.907], [9.141, -0.068, 22.358], [5.565, 6.064, 15.422], [7.388, 6.589, 21.861], [2.248, 4.604, 18.487], [4.802, 2.488, 14.263], [2.844, 8.45, 14.14], [7.402, 4.926, 18.231], [9.648, 9.757, 12.305], [7.449, 10.314, 18.351], [7.922, 5.682, 14.15], [5.816, 9.035, 16.365], [10.254, 4.284, 13.665], [0.806, 4.985, 15.33], [8.756, 2.401, 10.641], [3.678, 8.434, 17.932], [8.514, 4.635, 11.801], [7.445, 9.342, 15.267], [10.287, 1.677, 14.977], [8.888, 8.885, 16.466], [8.828, 2.293, 15.688], [6.411, 1.534, 13.495], [4.817, 7.088, 16.948], [7.489, 1.063, 15.417], [1.081, 2.572, 13.148], [3.541, 2.959, 15.451], [4.779, 3.328, 16.753], [7.965, 3.087, 14.033]]}, "run_times": ["melt and quench of 2 cells with the learned potential PET-MAD, 64 runs (167 atoms): 2,486 to 5,265 s each on 4 vCPUs (AMD EPYC, Intel Xeon).", "r²SCAN relaxation, 127 runs (167 atoms): 100 to 968 s each on 16 vCPUs (AMD EPYC, Intel Xeon).", "HSE06 single point, 4 runs (167 atoms): 435 to 449 s each on 16 vCPUs (AMD EPYC)."]}